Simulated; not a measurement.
{"formula": "Ba3Ti2VO9", "space_group": "C2/m", "property": "refractive index and optical absorption", "method": {"name": "r²SCAN+U by independent particles, moved to HSE06's gap, without excitons, local fields, phonons or spin–orbit coupling", "program": "dft", "known_error": "We have no test on magnets, and in our tests on 54 other crystals with direct gaps over 1.2 eV, it missed the refractive index measured below the gap by 3% on average."}, "notes": ["HSE06 can hold up moments and open a false gap in a compound that is really a metal, as many with one d electron or a mixed valence are.", "The onsets share the error of HSE06's gap. In our tests on seven magnetic oxides of Ti or V, HSE06's gap was 0.9 to 2.2 eV wider than the measured one.", "The remaining notes are on the crystal's structure and ground state.", "r²SCAN+U can choose the wrong magnetic order, or give one to a crystal that really has none.", "A U can give moments to a compound with one d electron that really has none, as it does the metal SrVO₃, and VO₂, whose ions really pair.", "With a U, an order of the d orbitals can distort a crystal far more than it really does."], "caution": "Some of these results are doubtful; see the notes after them.", "values": {"refractive_index_at_long_wavelengths": 2.28, "electronic_permittivity": 5.2, "refractive_index_at_589_nm": 2.38, "refractive_index_at_589_nm_by_polarisation": {"at 43° from c": 2.36, "at 10° from b": 2.36, "at 43° from a": 2.41}, "birefringence_at_long_wavelengths": 0.042, "birefringence_at_589_nm": 0.048, "abbe_number": null, "onset_of_direct_absorption_at_1_per_μm_eV": 3.49, "onset_above_band_gap_eV": 1.15, "onset_of_direct_absorption_at_10_per_μm_eV": 3.7, "direct_absorption_at_589_nm_per_μm": 0, "efficiency_of_an_ideal_solar_cell_0.5_μm_thick_by_direct_absorption_percent": 1.2}, "structure": {"cell": {"a": 9.744, "b": 5.663, "c": 6.913, "beta": 90.57}, "sites": [["Ba", "2a", 0, 0, 0], ["Ba", "4i", 0.3329, 0, 0.3345], ["Ti", "4i", 0.3378, 0, 0.8335], ["V", "2c", 0, 0, 0.5], ["O", "2b", 0, 0.5, 0], ["O", "4e", 0.25, 0.25, 0], ["O", "4i", 0.1544, 0, 0.6586], ["O", "8j", 0.0875, 0.2549, 0.3312]], "relaxed_in": "r²SCAN+U (U = 1.4 eV on Ti and 1 eV on V)", "starting_structure": "a calculated one from the Alexandria database"}, "ground_state": {"method": "r²SCAN+U", "program": "dft", "energy_above_hull_meV_per_atom": 29, "magnetic_order": "antiferromagnetic"}, "notes_on_the_results": {"notes": ["Every transition is moved up by 1.33 eV, which makes the least direct gap 2.35 eV, as in HSE06. That is also its band gap, to within 0.02 eV.", "The transition across r²SCAN+U's least direct gap is forbidden or nearly so: its Kane energy 2|p|²/m is under 0.01 eV. The first transition at that point whose mean Kane energy is 1 eV or more lies 1.89 eV higher.", "Direct absorption that is under 1 per μm, but can still matter in a thick piece, begins at the least direct gap of 2.35 eV.", "Some polarisation reaches 1 per μm at 3.45 eV, and at 3.58 eV all of them do, a spread of 0.13 eV. The first polarisation lies at 44° from c and the last at 43° from b, 89° apart.", "Up to 9 eV, the mean ε₂, smoothed by 0.1 eV, has peaks of 2.5 at 3.8 eV and 8.6 at 6.0 eV.", "The mean index rises by 0.0824 from 656 to 486 nm, for an Abbe number of 16.7, which doesn't count, since the crystal absorbs at or near those wavelengths.", "Sunlight (AM1.5G) offers 8.3 mA/cm² above the band gap of 2.34 eV, of which a film 500 nm thick on a mirror, with no reflection at its front, absorbs 0.7. With only the radiative loss of a perfect absorber with that gap, a film's efficiency would be 1.2%. That is as uncertain as the absorption near the edge.", "The shift exceeds the gap that it corrects, so the strength of the absorption near the edge is uncertain. Where that absorption is strong, the index is uncertain too, even at long wavelengths. In a magnet one shift for all transitions is crude, and those within an ion's own shell, which colour many such crystals, are missing.", "The remaining notes are on the crystal's structure and ground state.", "The crystal's relaxation began in space group P-3m1 with 15 atoms in the primitive cell, and didn't keep that symmetry.", "The lowest calculated mixture of competing phases rests on the fitted energy of V, with which that metal's compounds are usually off by 0.1 eV for each of its atoms, and seldom by over 0.3. Alloys and other metal-rich compounds of V are left out in r²SCAN+U, and one of them might lower the mixture."]}, "run_times": {"this_property": ["HSE06 single point with band energies (30 atoms, 24 k-points, bands at 5 k-points, spin-polarised): 2.4 min on 16 vCPUs (AMD EPYC).", "r²SCAN+U single point with independent-particle optics, 2 runs (30 atoms, 120 k-points, spin-polarised): 2.2 min (1 k-point for the optics, 98 empty bands) and 74 min (145 empty bands, k·p interpolation between the k-points) on 16 vCPUs (AMD EPYC).", "Together these used 21 vCPU-hours."]}}